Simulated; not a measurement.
{"formula": "Ba2Rh5Si4", "space_group": "Fmmm", "property": "Bader charges", "method": {"name": "r²SCAN, with Bader's analysis of the density", "program": "our DFT code", "known_error": "In our tests on over 100 crystals, our DFT code's and VASP's mean charges of an element differed by 0.01 e in the median, and by about 0.3 e at most, in perchlorates, where our DFT code's match a calculation with all the electrons."}, "notes": ["Sites are numbered by element in the order of the structure's list, and are given only where an element's atoms differ by 0.05 e or more.", "A Bader charge is not an oxidation state: in a salt it's usually smaller, and in an alloy it also counts how the atoms share the space.", "Our own script averages the atoms' charges, and gives any maximum of the density on a bond between two like atoms of a non-metal or metalloid to those atoms.", "Electrons between the atoms, as in an electride, count as an atom's unless the density has a maximum there."], "values": {"mean_charges_e": {"Ba": 1.28, "Rh": -0.93, "Si": 0.51}, "charges_of_unlike_sites_e": {"Rh1": -0.87, "Rh2": -0.84, "Rh3": -1.04}, "mean_basin_volumes_Å3": {"Ba": 24.0, "Rh": 20.4, "Si": 14.3}}, "structure": {"cell": {"a": 5.841, "b": 10.604, "c": 13.384}, "sites": [["Ba", "8i", 0, 0, 0.3662], ["Rh", "4a", 0, 0, 0], ["Rh", "8e", 0.25, 0.25, 0], ["Rh", "8f", 0.25, 0.25, 0.25], ["Si", "16m", 0, 0.1653, 0.1266]], "relaxed_in": "r²SCAN", "starting_structure": "a calculated one from the Alexandria database"}, "ground_state": {"method": "r²SCAN", "program": "our DFT code", "energy_above_hull_meV_per_atom": 60, "magnetic_order": "none"}, "run_times": {"this_property": ["Our DFT code, r²SCAN single point with Bader charges (11 atoms, 480 k-points): 19 s on 16 vCPUs (AMD EPYC)."]}}